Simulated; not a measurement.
{"formula": "PtSnSe", "space_group": "Pca2_1", "property": "point defect", "of": {"defect": "Br on Se's site"}, "method": {"name": "DD-RSH-CAM supercell at one k-point, with the atoms held where r²SCAN left them after a search in PBEsol, and corrected for its size", "program": "VASP 6.6.1, with our DFT code for the band gap and the permittivities, and pydefect 0.10.1 for the correction", "known_error": "Seventeen donors' levels were 0.19 eV from measured ones on average, but the six deeper than 0.1 eV were 0.4 off and the worst 1.7."}, "notes": ["Charges from +1 to −1 were calculated, in a supercell of 48 atoms whose images lie 10.9 Å apart. There, at one mean-value k-point, away from Γ, VASP relaxed ten defect structures with PBEsol, and then, with r²SCAN, the best at each charge that the defect held. A relaxation stops, often at its first step in the second functional, once it is predicted to gain under 4 meV more in the first or 8 meV in the second, and that gain is counted. One that runs out of steps may have up to 50 meV left. The size correction (after Kumagai and Oba) uses a static permittivity of 25 to 29 by axis.", "Only the nearest neighbours are listed, so longer bonds may be left out.", "A shallow level's depth isn't the hybrid's own, since the model takes its mass and permittivity from the study in r²SCAN."], "caution": "Some of these results are doubtful; see the notes after them.", "structure": {"cell": {"a": 6.319, "b": 6.335, "c": 6.297}, "sites": [["Pt", "4a", 0.0009, 0.2457, 0], ["Sn", "4a", 0.1207, 0.6276, 0.1201], ["Se", "4a", 0.1223, 0.1286, 0.3783]], "relaxed_in": "r²SCAN", "starting_structure": "a calculated one from the Materials Cloud three-dimensional crystals database, as copied in the data set Massive Atomic Diversity"}, "values": {"host_band_gap_eV": 0.46, "stable_charges": [1, 0], "further_charges_may_be_stable": true, "transition_levels": [{"charges": "+1/0", "above_valence_band_eV": 0.46, "below_conduction_band_eV": 0.0, "kind": "shallow donor"}]}, "ground_state": {"method": "r²SCAN", "program": "our DFT code", "energy_above_hull_meV_per_atom": 0, "magnetic_order": "none"}, "notes_on_the_results": {"notes": ["VASP then ran DD-RSH-CAM on two of the defect's structures and on the perfect cell, with the atoms held. Those are the states that were stable in r²SCAN or might become so, and the hybrid hasn't tested any other charge. The valence-band top is the perfect cell's highest level, moved by r²SCAN's step from its k-point to the true top, and the gap of 0.5 eV is DD-RSH-CAM's by our DFT code. These values leave out spin–orbit coupling, which hardly changes the ground state's gap. DD-RSH-CAM's share of exact exchange falls from 100% at short range to 5% at long range, which is the inverse of the crystal's electronic permittivity, and is half way between at 0.4 Å. Where a band edge is made of d levels whose shell isn't full, DD-RSH-CAM's gap can be far too wide: by 1 to 3 eV in the monoxides from MnO to NiO (Liu et al., 2020, J. Phys.: Condens. Matter 32, 015502). In our tests it is 0.7 eV too wide in TiO₂, whose shell is empty, and in LiCoO₂, whose cobalt has no moment, it is 6.5 eV where HSE06 gives 4.2.", "As the Fermi level rises through the gap, the defect's charge goes from +1 to 0. (+1/0) is shallow: no deeper state of its electron was found, and a hydrogen-like model with a calculated band mass of 0.18 free-electron masses binds it by under 0.01 eV. No negative state was found to be stable in the gap.", "Counting from the valence-band top, the study from r²SCAN's energies, in HSE06's gap of 0.6 eV, has (+1/0) shallow, under 0.01 eV from the conduction-band bottom by a hydrogen-like model.", "At a charge of +1, it has 3 Pt at 2.67 to 2.71 Å and 1 Sn at 2.81 Å, where Se had 3 Pt at 2.61 Å and 1 Sn at 2.66 Å.", "In DD-RSH-CAM some of the charge is in a band at a charge of 0, so that state is left out.", "This method can miss carriers that trap themselves on low-spin Co in its oxides, so it may miss one on Pt here, and a shallow level may in truth be deep. At a charge of −1 the extra electrons spread widely from each of the search's usual starting structures that settled in PBEsol, whose conduction band lies too low. So four distorted starting structures were relaxed again at a k-point where that band lies 0.20 eV higher. None gave a settled structure with those electrons localised in the gap. A DX centre isn't ruled out.", "These further numbers aren't settled. A state at a charge of 0 isn't counted, since some of the charge is in a band. If it is counted, then by DD-RSH-CAM's own states, at +1 and 0, (+1/0) lies 0.27 eV inside the conduction band. The energy of so spread an electron depends on the cell. At its one k-point, the perfect crystal's lowest empty level lies 0.47 eV above the conduction-band bottom, and the electron gains up to 0.10 eV by exchange with itself.", "The remaining notes are on the crystal's structure and ground state.", "In r²SCAN, a gap as narrow as this crystal's is often half the real one, or less."]}, "run_times": {"this_property": ["Our DFT code, r²SCAN DFPT permittivity and Born charges with their ground state (12 atoms, 150 k-points, 576-point k-mesh for the density and further k-points of its own for the field's response): 4.1 min on 16 vCPUs (AMD EPYC).", "Our DFT code, RPA@r²SCAN dielectric matrix at one q-point with its ground state (12 atoms, 2 k-points, 1,052 empty bands, 150 eV screening cutoff): 22 s on 16 vCPUs (AMD EPYC).", "Our DFT code, DD-RSH-CAM single point, 2 runs (12 atoms, 54 k-points): 90 s to 1.7 min each on 16 vCPUs (AMD EPYC).", "Our DFT code, DD-RSH-CAM's screened stand-in single point with band energies, 2 runs (12 atoms, 54 k-points): 2.2 min (bands at 1 k-point) and 3.1 min (bands at 6 k-points) on 16 vCPUs (AMD EPYC).", "Our DFT code, r²SCAN single point (12 atoms, 36 k-points): 12 s on 4 vCPUs (AMD EPYC).", "Our DFT code, HSE06 single point with band energies, 2 runs (12 atoms, 54 k-points): 1.8 min (bands at 1 k-point) and 2.9 min (bands at 6 k-points) on 16 vCPUs (AMD EPYC).", "Our DFT code, HSE06 single point (12 atoms, 54 k-points): 75 s on 16 vCPUs (AMD EPYC).", "Our DFT code, r²SCAN single point with band energies (12 atoms, 5×5×5 k-mesh, bands at 4 k-points): 19 s on 4 vCPUs (AMD EPYC).", "Our DFT code, r²SCAN DFPT Γ-point phonons, permittivity and Born charges with their ground state (12 atoms, 150 k-points, 576-point k-mesh for the density and further k-points of its own for the field's response): 5.6 min on 16 vCPUs (AMD EPYC).", "pydefect, finite-size charge corrections, 10 runs: 2 s each on 4 vCPUs, summing to 20 s.", "Its runs, timed or not, include those on the perfect crystal, and the semilocal search for the defect's structures."]}}